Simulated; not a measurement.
{"formula": "NdB4", "space_group": "P4/mbm", "property": "a structure, formation energy and energy above competing phases from up to four learned potentials", "method": {"name": "a look by learned potentials, starting from the crystal as relaxed in r²SCAN", "program": "UPET 0.3.1; MACE 0.3.16; ASE 3.30", "run_in": "the learned potential PET-OMat", "as_run": ["Learned potentials relaxed the crystal again, with its symmetry kept, so the structure and all values here come from their relaxations and not from DFT's. They give no moments and no gap. This is PET-OMat's structure."], "in_general": "Up to four learned potentials, and not DFT, relax the crystal, its elements and its likeliest competing phases: PET-MAD 1.6 and PET-OMATPES, which learned r²SCAN, and PET-OMat and MACE-MPA-0, which learned PBE. The first that suits it gives the values. None has dispersion or tells magnetic orders apart. For nine in ten dense, nonmagnetic crystals, volume was within 1% of r²SCAN's, and energy above competing phases within 25 meV per atom. ASE relaxes each structure, and our own scripts compare their energies. A gas is taken as a solid, with a fixed correction to r²SCAN's gas in the potentials that learned that functional.", "caveats": ["PET-OMat learned PBE, so this tool's usual accuracy against r²SCAN doesn't hold here. In our tests its volumes were typically 2% larger than r²SCAN's, and its formation energies up to 0.3 eV per atom higher, though most of that cancelled in the energy above competing phases.", "Our PAW files hold the 4f electrons of Nd in the core, as those of a trivalent ion, so its 4f moments and levels are left out unless a method treats that shell by name."]}, "notes": ["potential | learned from | space group | volume (Å³ per atom) | formation energy (eV per atom) | height above the lowest mixture (meV per atom)", "PET-MAD is left out, since it didn't learn Nd soundly. PET-OMATPES is left out, since it learned Nd with 4f in the valence, where our DFT holds it in the core.", "PET-OMat learned PBE, so this tool's usual accuracy against r²SCAN doesn't hold here. In our tests its volumes were typically 2% larger than r²SCAN's, and its formation energies up to 0.3 eV per atom higher, though most of that cancelled in the energy above competing phases.", "Fixed settings of the potentials' relaxations of a crystal and its competing phases, unless a run says otherwise: BFGS moves the atoms and the cell together, in steps of up to 0.15 Å, until the forces are under 0.003 eV/Å or ten energies in a row lie within 0.04 meV per atom. It stops after 300 steps, or fewer in a cell of over 20 atoms, and has then settled only if its energy moved by under 2 meV per atom in the last fifth of those steps."], "structure": {"cell": {"a": 7.239, "c": 4.12}, "sites": [["Nd", "4g", 0.1824, 0.6824, 0], ["B", "4e", 0, 0, 0.2051], ["B", "4h", 0.4117, 0.9117, 0.5], ["B", "8j", 0.0388, 0.1737, 0.5]], "relaxed_in": "r²SCAN", "starting_structure": "a measured one from the Crystallography Open Database"}, "values": {"volume_in_a_learned_potential_at_its_own_relaxed_structure_in_Å³_per_atom": 10.79, "formation_energy_in_a_learned_potential_at_its_own_relaxed_structures_in_eV_per_atom": -0.552, "energy_above_competing_phases_in_a_learned_potential_at_its_own_relaxed_structures_in_meV_per_atom": -69}, "notes_on_the_results": {"notes": ["Learned potentials relaxed the crystal again, with its symmetry kept, so the structure and all values here come from their relaxations and not from DFT's. They give no moments and no gap. This is PET-OMat's structure.", "Relaxed NdB₄: space group P4/mbm, 20 atoms in the primitive cell, 10.79 Å³ per atom, 5.77 g/cm³", "{\"group\": \"P4/mbm\", \"cell\": {\"a\": 7.235, \"c\": 4.121}, \"sites\": [[\"Nd\", \"4g\", 0.1831, 0.6831, 0], [\"B\", \"4e\", 0, 0, 0.2042], [\"B\", \"4h\", 0.4118, 0.9118, 0.5], [\"B\", \"8j\", 0.0382, 0.1742, 0.5]]}", "Neighbours: Nd has 18 B at 2.78 to 3.12 Å and 5 Nd (4 at 3.74 and 1 at 3.75 Å). B1 has 5 B (1 at 1.68 and 4 at 1.77 Å) and 4 Nd at 2.78 Å. B2 has 3 B (2 at 1.76 and 1 at 1.80 Å) and 6 Nd (4 at 2.93 and 2 at 3.12 Å). B3 has 5 B (1 at 1.76, 2 at 1.77 and 2 at 1.82 Å) and 4 Nd (2 at 2.81 and 2 at 2.88 Å).", "PET-OMat | PBE | P4/mbm | 10.79 | −0.552 | −69", "MACE-MPA-0 | PBE | P4/mbm | 10.84 | −0.577 | −67", "Each potential's energies are on its own scale. It relaxed the elements too, and the listed phases that were likeliest to compete: 3 compounds of other formulas. In PET-OMat the energy above these competing phases is −69 meV per atom, which is the height above the mixture.", "In PET-OMat, the lowest mixture is 60% NdB₆ (from the Materials Project, space group Pm-3m) and 40% Nd₂B₅ (from the Materials Project, space group C2/c), by atoms. In MACE-MPA-0, it is 60% NdB₆ (from the Materials Project, space group Pm-3m) and 40% Nd₂B₅ (structure by analogy, space group P2_1/c), by atoms.", "Relaxing the crystal took 8 steps in PET-OMat and 12 steps in MACE-MPA-0."]}, "run_times": {"this_calculation": ["The learned potentials MACE-MPA-0 and PET-OMat, relaxation in each, 7 runs: from 11 s (7 atoms) to 26 s (28 atoms) on 4 vCPUs, summing to 2.1 min.", "The learned potentials MACE-MPA-0, PET-MAD, PET-OMat and PET-OMATPES, relaxation in each (12 atoms): 28 s on 4 vCPUs (AMD EPYC).", "Together these used 10 vCPU-minutes."]}}